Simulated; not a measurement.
{"series": "Loss of X from Ir(cod)X as a radical, in the gas", "what_changes": "the ligand X", "about": "These values are gathered from the members' own records, and the series may have further members that aren't given here. A pair of members is compared in the methods that have both. The methods disagree on it if two put it in opposite orders, each by more than any stated margin, and it's otherwise too close to tell if one is within that margin. Signs are counted likewise. A percentage is null where the mean size is within the margin. Agreement between methods doesn't show that they're right.", "quantities": [{"quantity": "the reaction's enthalpy at 298 K, in kJ/mol", "methods_and_checks": ["Single points, in Gaussian bases, on PBE0-D3(BJ) structures, with shared vibrational and spin–orbit terms. CCSD(T) is in a triple-zeta basis, with MP2's correction to quadruple zeta. A member may never have been made. The check that follows covers only the members that are marked as within it. On 30 measured transition metals' bond enthalpies (nearly all to F, Cl or methyl, and none of them to Zr or Hf), ωB97M-V is off by a mean of 18 kJ/mol (4.8%), and passes the marks that were set beforehand."], "members": [{"member": "IrCp(cod) (X = Cp)", "ωB97M-V": 482.2, "PBE0-D3(BJ)": 468.4, "r²SCAN-D4": 451.7, "ωB97M(2)": 515.7, "CCSD(T)": 484.0}, {"member": "Ir(MeCp)(cod) (X = MeCp, methylcyclopentadienyl)", "note": "The reaction energy by ωB97M(2) lies 35 kJ/mol outside the range of ωB97M-V, PBE0-D3(BJ) and r²SCAN-D4. Either side may be wrong, as where one determinant describes a species badly.", "ωB97M-V": 476.9, "PBE0-D3(BJ)": 461.8, "r²SCAN-D4": 444.4, "ωB97M(2)": 512.2, "CCSD(T)": 481.8}, {"member": "Ir(EtCp)(cod) (X = EtCp, ethylcyclopentadienyl)", "note": "The reaction energy by ωB97M(2) lies 35 kJ/mol outside the range of ωB97M-V, PBE0-D3(BJ) and r²SCAN-D4. Either side may be wrong, as where one determinant describes a species badly.", "ωB97M-V": 481.6, "PBE0-D3(BJ)": 465.8, "r²SCAN-D4": 447.7, "ωB97M(2)": 516.9, "CCSD(T)": 486.1}, {"member": "Ir(C5Me5)(cod) (X = C5Me5, pentamethylcyclopentadienyl)", "note": "The reaction energy by ωB97M(2) lies 39 kJ/mol outside the range of ωB97M-V, PBE0-D3(BJ) and r²SCAN-D4. Either side may be wrong, as where one determinant describes a species badly.", "ωB97M-V": 485.6, "PBE0-D3(BJ)": 464.5, "r²SCAN-D4": 444.6, "ωB97M(2)": 524.8}, {"member": "Ir(allyl)(cod) (X = allyl, allyl)", "note": "The DFT code warned of allyl in CCSD(T) (reference not lowest), so that method's value is less sure.", "ωB97M-V": 381.1, "PBE0-D3(BJ)": 373.0, "r²SCAN-D4": 364.4, "ωB97M(2)": 408.0, "CCSD(T)": 383.6}, {"member": "IrCl(cod) (X = Cl)", "ωB97M-V": 451.6, "PBE0-D3(BJ)": 451.2, "r²SCAN-D4": 458.4, "ωB97M(2)": 460.9, "CCSD(T)": 448.9}, {"member": "Ir(acac)(cod) (X = acac, acetylacetonato)", "ωB97M-V": 491.7, "PBE0-D3(BJ)": 482.2, "r²SCAN-D4": 491.1, "ωB97M(2)": 514.7, "CCSD(T)": 496.0}, {"member": "Ir(hfac)(cod) (X = hfac, hexafluoroacetylacetonato)", "ωB97M-V": 521.8, "PBE0-D3(BJ)": 514.6, "r²SCAN-D4": 523.9, "ωB97M(2)": 544.6}, {"member": "Ir(thd)(cod) (X = thd, 2,2,6,6-tetramethyl-3,5-heptanedionato)", "ωB97M-V": 504.7, "PBE0-D3(BJ)": 493.9, "r²SCAN-D4": 500.9, "ωB97M(2)": 529.1}, {"member": "Ir(Me-amd)(cod) (X = Me-amd, N,N'-dimethylacetamidinato)", "note": "The DFT code warned of Me-amd in CCSD(T) (reference not lowest), so that method's value is less sure.", "ωB97M-V": 459.6, "PBE0-D3(BJ)": 449.1, "r²SCAN-D4": 443.7, "ωB97M(2)": 487.3, "CCSD(T)": 469.9}, {"member": "Ir(iPr-amd)(cod) (X = iPr-amd, N,N'-diisopropylacetamidinato)", "ωB97M-V": 469.2, "PBE0-D3(BJ)": 456.4, "r²SCAN-D4": 448.5, "ωB97M(2)": 496.8}], "agreement": {"margin": 4.0, "all methods": {"on_each_member's_sign": {"agree": 11, "disagree": 0}, "on_each_pair's_order": {"agree": 32, "disagree": 9, "too_close_to_tell": 14}}, "PBE0-D3(BJ) against ωB97M-V": {"on_each_member's_sign": {"agree": 11, "disagree": 0}, "on_each_pair's_order": {"agree": 49, "disagree": 0, "too_close_to_tell": 6}, "mean_difference": -11.4, "mean_absolute_difference_as_percent_of_the_mean_size": 2.4, "mean_absolute_difference_in_changes_between_members_as_percent_of_their_mean_size": 16.2}, "r²SCAN-D4 against ωB97M-V": {"on_each_member's_sign": {"agree": 11, "disagree": 0}, "on_each_pair's_order": {"agree": 37, "disagree": 7, "too_close_to_tell": 11}, "mean_difference": -17.0, "mean_absolute_difference_as_percent_of_the_mean_size": 3.9, "mean_absolute_difference_in_changes_between_members_as_percent_of_their_mean_size": 51.1}, "ωB97M(2) against ωB97M-V": {"on_each_member's_sign": {"agree": 11, "disagree": 0}, "on_each_pair's_order": {"agree": 47, "disagree": 1, "too_close_to_tell": 7}, "mean_difference": 27.7, "mean_absolute_difference_as_percent_of_the_mean_size": 5.9, "mean_absolute_difference_in_changes_between_members_as_percent_of_their_mean_size": 24.3}, "CCSD(T) against ωB97M-V": {"on_each_member's_sign": {"agree": 7, "disagree": 0}, "on_each_pair's_order": {"agree": 19, "disagree": 0, "too_close_to_tell": 2}, "mean_difference": 3.66, "mean_absolute_difference_as_percent_of_the_mean_size": 1.0, "mean_absolute_difference_in_changes_between_members_as_percent_of_their_mean_size": 11.4}}}]}